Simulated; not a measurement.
{"formula": "K2NdYS4", "space_group": "P2/m", "property": "band gap", "method": {"name": "HSE06, without phonons or spin–orbit coupling", "program": "our DFT code", "known_error": "In our tests on six semiconductors with 4f electrons in the core, HSE06's gap was narrower than the measured one, mostly an edge of absorption, by 0.35 eV on average and by up to 0.6."}, "notes": ["Real 4f levels can lie within the gap, and absorb light below it.", "Coordinates of k are in the reciprocal axes of the conventional cell.", "The remaining notes are on the crystal's structure and ground state.", "Nd is calculated as trivalent, with its 4f electrons held in the core, so their moment and levels are left out. Its PAW file is pslibrary's, regenerated with an added f projector that was set by agreement with VASP."], "values": {"band_gap_eV": 3.16, "gap_type": "direct", "valence_top_at": "Γ", "conduction_bottom_at": "Γ", "least_direct_gap_eV": 3.16}, "structure": {"cell": {"a": 7.102, "b": 4.099, "c": 7.654, "beta": 108}, "sites": [["K", "1a", 0, 0, 0], ["K", "1e", 0.5, 0.5, 0], ["Nd", "1f", 0, 0.5, 0.5], ["Y", "1g", 0.5, 0, 0.5], ["S", "2m", 0.2441, 0, 0.7093], ["S", "2n", 0.272, 0.5, 0.2941]], "relaxed_in": "r²SCAN+rVV10", "starting_structure": "a calculated one from the Alexandria database"}, "ground_state": {"method": "r²SCAN+rVV10", "program": "our DFT code", "energy_above_hull_meV_per_atom": 5, "band_gap_eV": 2.57, "magnetic_order_without_4f_moments": "none"}, "notes_on_the_results": {"notes": ["The conduction bands are as low at the zone-boundary point k = (0.5, 0.5, −0.5), to within 0.01 eV."]}, "run_times": {"this_property": ["Our DFT code, HSE06 single point with band energies (8 atoms, 50 k-points, bands at 5 k-points): 2.2 min on 16 vCPUs (Intel Xeon)."]}}